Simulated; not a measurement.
{"formula": "Al7BN8", "space_group": "Cm", "property": "surface energy and band edges", "of": {"face": "(0 2 1)", "terminations": ["Al3BN4, with Al4N3 at 0.86 Å beneath it as cut", "N, with Al4N3 at 0.17 Å beneath it as cut"]}, "method": {"name": "r²SCAN on a slab, with HSE06 for the band edges that are marked so", "program": "dft", "known_error": "In our tests on ten faces, ionisation energies were on average 0.4 eV off in HSE06 and 0.8 in r²SCAN, and up to 1.1 and 1.7 too low (MgO), and seven faces' affinities 0.3 and 0.4 eV off on average, and up to 0.9 and 1.2; the surface energy is untested."}, "notes": ["The band edges are the crystal's own, and leave out the face's states in the gap, which either side may hold.", "The cut breaks 11.8 Al–N (1.84 to 1.93 Å) and 1.7 B–N (1.71 Å) bonds per nm², for the two new faces together.", "The slab's two sides differ, so its energy and stress are their means, and any pair of numbers is in the order of the terminations.", "The slab is bare and stoichiometric. A learned potential (PET-OMat) chose its cut and starting positions, from which r²SCAN relaxed it, with its middle held. A reconstruction may have been missed.", "The remaining notes are on the crystal's structure and ground state.", "The gap in r²SCAN is typically 20 to 30% too narrow, by our tests."], "caution": "Some of these results are doubtful; see the notes after them.", "values": {"mean_surface_energy_J_per_m2": 2.03, "ionisation_energy_eV": [6.86, 5.2], "electron_affinity_eV": [2.52, 0.86], "ionisation_energy_hse06_eV": [7.37, 5.68], "electron_affinity_hse06_eV": [2.28, 0.59], "filled_surface_states_above_valence_top_eV": 0.97, "empty_surface_states_below_conduction_bottom_eV": 1.34, "mean_tensile_surface_stress_averaged_over_directions_N_per_m": -1.6, "outer_atoms_move_out_from_slab_middle_A": [{"Al": {"least": -0.17, "greatest": 0.0}, "N": {"least": -0.16, "greatest": 0.1}, "B": -0.52}, {"N": -0.29}]}, "structure": {"cell": {"a": 9.765, "b": 6.091, "c": 7.182, "beta": 132.7}, "sites": [["Al", "2a", 0, 0, 0], ["Al", "2a", 0.0951, 0, 0.6771], ["Al", "2a", 0.5158, 0, 0.004], ["Al", "4b", 0.2637, 0.2519, 0.5113], ["Al", "4b", 0.3422, 0.2446, 0.1726], ["B", "2a", 0.5887, 0, 0.6741], ["N", "2a", 0.3235, 0, 0.0039], ["N", "2a", 0.4203, 0, 0.6709], ["N", "2a", 0.7938, 0, 0.9766], ["N", "2a", 0.9055, 0, 0.6749], ["N", "4b", 0.0727, 0.2707, 0.5221], ["N", "4b", 0.1504, 0.2458, 0.1743]], "relaxed_in": "r²SCAN", "starting_structure": "an ordered model of a disordered alloy, made by putting other elements into a structure from the Materials Project or the Crystallography Open Database and relaxing it with the learned potential PET-OMat", "slab": {"atoms": 96, "thickness_A": 15.8, "surface_cell": {"a": 6.09, "b": 9.77, "gamma": 90.1}}}, "ground_state": {"method": "r²SCAN", "program": "dft", "energy_above_hull_meV_per_atom": 136, "magnetic_order": "none"}, "notes_on_the_results": {"notes": ["The face's states suggest that broken B–N bonds are left dangling, and a face that rebonds can have a far lower energy and other band edges.", "The surface stress isn't converged with thickness: a thinner slab gives -1.0 N/m."]}, "run_times": {"this_property": ["The learned potential PET-OMat, first guess at the structure, which DFT may not use (16 atoms): 9 s on 4 vCPUs (Intel Xeon).", "The learned potential PET-OMat, screening and relaxations of candidate slabs, 3 runs (at most 128 atoms): from 2.0 min (1 face) to 12 min (14 faces) on 16 vCPUs, summing to 16 min.", "r²SCAN single point, 10 runs (cell with vacuum): from 9 s (48 atoms, 16 k-points) to 36 s (96 atoms, 12 k-points) on 16 vCPUs (AMD EPYC), summing to 3.2 min.", "r²SCAN single point, 5 runs: from 7 s (16 atoms, 80 k-points) to 27 s (16 atoms, 120 k-points) on 4 vCPUs, summing to 81 s.", "r²SCAN relaxation in a fixed cell, 6 runs (cell with vacuum): from 9 s (32 atoms, 9 k-points, 6 steps) to 38 s (96 atoms, 9 k-points, 6 steps) on 16 vCPUs (AMD EPYC), summing to 2.3 min.", "r²SCAN single point with band energies, 3 runs (cell with vacuum): from 23 s (48 atoms, 16 k-points, bands at 24 k-points) to 53 s (96 atoms, 12 k-points, bands at 17 k-points) on 16 vCPUs (AMD EPYC), summing to 2.1 min.", "r²SCAN single point with band energies, 2 runs (16 atoms, bands at 1 k-point): 6 s (45 k-points) and 7 s (32 k-points) on 4 vCPUs (AMD EPYC).", "HSE06 single point (16 atoms, 32 k-points): 7 s on 16 vCPUs (AMD EPYC).", "HSE06 single point, 3 runs (cell with vacuum): from 98 s (32 atoms, 9 k-points) to 5.6 min (64 atoms, 4 k-points) on 16 vCPUs (AMD EPYC), summing to 11 min.", "Together these used 9.3 vCPU-hours.", "These runs were for 3 cuts of its faces together."]}}